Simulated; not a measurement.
{"series": "Monolayers of SnS's type, with Si and S above, Si and X below", "what_changes": "the element X", "about": "These values are gathered from the members' own records, and the series may have further members that aren't given here. A pair of members is compared in the methods that have both. The methods disagree on it if two put it in opposite orders, each by more than any stated margin, and it's otherwise too close to tell if one is within that margin. Signs are counted likewise. A percentage is null where the mean size is within the margin. Agreement between methods doesn't show that they're right.", "quantities": [{"quantity": "the size of the polarisation along x, in pC/m", "methods_and_checks": ["Plane-wave PAW DFT in VASP, for free-standing layers with static nuclei, each in its method's own structure. Any values in HSE06 or the RPA are instead single points on the r²SCAN+rVV10 structures. Each layer's type of structure is assumed, and it may never have been made in that form. The layer has two puckered planes, in a rectangular cell of 4 atoms. Its polar shift is the metals' along x (armchair), against the chalcogens that they face across the layer. The barrier is the top of the path over the polar form, with that form's lattice held. A free lattice could instead turn its polar axis by way of the form with the shift along the diagonal, which lies far lower. Polarisations, energies and gaps weren't checked against measurements. r²SCAN+rVV10's polar displacements are 21% off those measured in bulk crystals."], "members": [{"member": "SiS", "note": "In r²SCAN+rVV10, r²SCAN, PBEsol and LDA another form lies lower. Its own record lists a doubt.", "r²SCAN+rVV10": 647.0, "r²SCAN": 648.0, "PBEsol": 632.0, "LDA": 632.0, "HSE06": 646.0}, {"member": "Si₂SSe (Si and S above, Si and Se below)", "note": "In r²SCAN+rVV10, r²SCAN, PBEsol and LDA another form lies lower. In PBEsol and LDA its energies are single points with 20×20 k-points, which is finer than in most cases. Its own record lists a doubt.", "r²SCAN+rVV10": 621.0, "r²SCAN": 622.0, "HSE06": 620.0}, {"member": "Si₂STe (Si and S above, Si and Te below)", "note": "In r²SCAN+rVV10, r²SCAN, PBEsol and LDA another form lies lower. In PBEsol and LDA its energies are single points with 20×20 k-points, which is finer than in most cases. Its own record lists a doubt.", "r²SCAN": 576.0}], "agreement": {"margin": 2.0, "all methods": {"on_each_member's_sign": {"agree": 2, "disagree": 0}, "on_each_pair's_order": {"agree": 1, "disagree": 0}}, "r²SCAN+rVV10 against r²SCAN": {"on_each_member's_sign": {"agree": 2, "disagree": 0}, "on_each_pair's_order": {"agree": 1, "disagree": 0}, "mean_difference": -1.0, "mean_absolute_difference_as_percent_of_the_mean_size": 0.2, "mean_absolute_difference_in_changes_between_members_as_percent_of_their_mean_size": 0.0}, "HSE06 against r²SCAN": {"on_each_member's_sign": {"agree": 2, "disagree": 0}, "on_each_pair's_order": {"agree": 1, "disagree": 0}, "mean_difference": -2.0, "mean_absolute_difference_as_percent_of_the_mean_size": 0.3, "mean_absolute_difference_in_changes_between_members_as_percent_of_their_mean_size": 0.0}}}, {"quantity": "the barrier to uniform reversal with the lattice held, in meV per cell", "methods_and_checks": ["Plane-wave PAW DFT in VASP, for free-standing layers with static nuclei, each in its method's own structure. Any values in HSE06 or the RPA are instead single points on the r²SCAN+rVV10 structures. Each layer's type of structure is assumed, and it may never have been made in that form. The layer has two puckered planes, in a rectangular cell of 4 atoms. Its polar shift is the metals' along x (armchair), against the chalcogens that they face across the layer. The barrier is the top of the path over the polar form, with that form's lattice held. A free lattice could instead turn its polar axis by way of the form with the shift along the diagonal, which lies far lower. Polarisations, energies and gaps weren't checked against measurements. r²SCAN+rVV10's polar displacements are 21% off those measured in bulk crystals."], "members": [{"member": "SiS", "note": "In r²SCAN+rVV10, r²SCAN, PBEsol and LDA another form lies lower. Its own record lists a doubt.", "r²SCAN+rVV10": 945.27, "r²SCAN": 991.65, "PBEsol": 636.33, "LDA": 600.68, "HSE06": 980.44}, {"member": "Si₂SSe (Si and S above, Si and Se below)", "note": "In r²SCAN+rVV10, r²SCAN, PBEsol and LDA another form lies lower. In PBEsol and LDA its energies are single points with 20×20 k-points, which is finer than in most cases. Its own record lists a doubt.", "r²SCAN": 961.85, "PBEsol": 351.44, "LDA": 182.9}, {"member": "Si₂STe (Si and S above, Si and Te below)", "note": "In r²SCAN+rVV10, r²SCAN, PBEsol and LDA another form lies lower. In PBEsol and LDA its energies are single points with 20×20 k-points, which is finer than in most cases. Its own record lists a doubt.", "r²SCAN+rVV10": 540.69, "r²SCAN": 733.46, "PBEsol": 145.68, "LDA": 135.67, "HSE06": 611.7}], "agreement": {"margin": 0.5, "all methods": {"on_each_member's_sign": {"agree": 3, "disagree": 0}, "on_each_pair's_order": {"agree": 3, "disagree": 0}}, "PBEsol against r²SCAN": {"on_each_member's_sign": {"agree": 3, "disagree": 0}, "on_each_pair's_order": {"agree": 3, "disagree": 0}, "mean_difference": -518.0, "mean_absolute_difference_as_percent_of_the_mean_size": 57.8, "mean_absolute_difference_in_changes_between_members_as_percent_of_their_mean_size": 98.8}, "LDA against r²SCAN": {"on_each_member's_sign": {"agree": 3, "disagree": 0}, "on_each_pair's_order": {"agree": 3, "disagree": 0}, "mean_difference": -589.0, "mean_absolute_difference_as_percent_of_the_mean_size": 65.8, "mean_absolute_difference_in_changes_between_members_as_percent_of_their_mean_size": 150.3}, "r²SCAN+rVV10 against r²SCAN": {"on_each_member's_sign": {"agree": 2, "disagree": 0}, "on_each_pair's_order": {"agree": 1, "disagree": 0}, "mean_difference": -120.0, "mean_absolute_difference_as_percent_of_the_mean_size": 13.9, "mean_absolute_difference_in_changes_between_members_as_percent_of_their_mean_size": 56.7}, "HSE06 against r²SCAN": {"on_each_member's_sign": {"agree": 2, "disagree": 0}, "on_each_pair's_order": {"agree": 1, "disagree": 0}, "mean_difference": -66.5, "mean_absolute_difference_as_percent_of_the_mean_size": 7.7, "mean_absolute_difference_in_changes_between_members_as_percent_of_their_mean_size": 42.8}}}, {"quantity": "the energy with no polar shift over the polar form's, on that form's lattice, in meV per cell", "methods_and_checks": ["Plane-wave PAW DFT in VASP, for free-standing layers with static nuclei, each in its method's own structure. Any values in HSE06 or the RPA are instead single points on the r²SCAN+rVV10 structures. Each layer's type of structure is assumed, and it may never have been made in that form. The layer has two puckered planes, in a rectangular cell of 4 atoms. Its polar shift is the metals' along x (armchair), against the chalcogens that they face across the layer. The barrier is the top of the path over the polar form, with that form's lattice held. A free lattice could instead turn its polar axis by way of the form with the shift along the diagonal, which lies far lower. Polarisations, energies and gaps weren't checked against measurements. r²SCAN+rVV10's polar displacements are 21% off those measured in bulk crystals."], "members": [{"member": "SiS", "note": "In r²SCAN+rVV10, r²SCAN, PBEsol and LDA another form lies lower. Its own record lists a doubt.", "r²SCAN+rVV10": 1507.11, "r²SCAN": 1608.24, "PBEsol": 950.37, "LDA": 855.65, "HSE06": 1516.39}, {"member": "Si₂SSe (Si and S above, Si and Se below)", "note": "In r²SCAN+rVV10, r²SCAN, PBEsol and LDA another form lies lower. In PBEsol and LDA its energies are single points with 20×20 k-points, which is finer than in most cases. Its own record lists a doubt.", "r²SCAN+rVV10": 1302.41, "r²SCAN": 1421.6, "PBEsol": 410.53, "LDA": 195.23, "HSE06": 1331.33}, {"member": "Si₂STe (Si and S above, Si and Te below)", "note": "In r²SCAN+rVV10, r²SCAN, PBEsol and LDA another form lies lower. In PBEsol and LDA its energies are single points with 20×20 k-points, which is finer than in most cases. Its own record lists a doubt.", "r²SCAN+rVV10": 752.08, "r²SCAN": 1025.09, "PBEsol": 216.03, "LDA": 199.74, "HSE06": 804.3}], "agreement": {"margin": 0.5, "all methods": {"on_each_member's_sign": {"agree": 3, "disagree": 0}, "on_each_pair's_order": {"agree": 2, "disagree": 1}}, "r²SCAN against r²SCAN+rVV10": {"on_each_member's_sign": {"agree": 3, "disagree": 0}, "on_each_pair's_order": {"agree": 3, "disagree": 0}, "mean_difference": 164.0, "mean_absolute_difference_as_percent_of_the_mean_size": 13.9, "mean_absolute_difference_in_changes_between_members_as_percent_of_their_mean_size": 22.8}, "PBEsol against r²SCAN+rVV10": {"on_each_member's_sign": {"agree": 3, "disagree": 0}, "on_each_pair's_order": {"agree": 3, "disagree": 0}, "mean_difference": -662.0, "mean_absolute_difference_as_percent_of_the_mean_size": 55.7, "mean_absolute_difference_in_changes_between_members_as_percent_of_their_mean_size": 47.1}, "LDA against r²SCAN+rVV10": {"on_each_member's_sign": {"agree": 3, "disagree": 0}, "on_each_pair's_order": {"agree": 2, "disagree": 1}, "mean_difference": -770.0, "mean_absolute_difference_as_percent_of_the_mean_size": 64.9, "mean_absolute_difference_in_changes_between_members_as_percent_of_their_mean_size": 73.5}, "HSE06 against r²SCAN+rVV10": {"on_each_member's_sign": {"agree": 3, "disagree": 0}, "on_each_pair's_order": {"agree": 3, "disagree": 0}, "mean_difference": 30.1, "mean_absolute_difference_as_percent_of_the_mean_size": 2.5, "mean_absolute_difference_in_changes_between_members_as_percent_of_their_mean_size": 5.7}}}, {"quantity": "the polar shift along x, in Å", "methods_and_checks": ["Plane-wave PAW DFT in VASP, for free-standing layers with static nuclei, each in its method's own structure. Any values in HSE06 or the RPA are instead single points on the r²SCAN+rVV10 structures. Each layer's type of structure is assumed, and it may never have been made in that form. The layer has two puckered planes, in a rectangular cell of 4 atoms. Its polar shift is the metals' along x (armchair), against the chalcogens that they face across the layer. The barrier is the top of the path over the polar form, with that form's lattice held. A free lattice could instead turn its polar axis by way of the form with the shift along the diagonal, which lies far lower. Polarisations, energies and gaps weren't checked against measurements. r²SCAN+rVV10's polar displacements are 21% off those measured in bulk crystals."], "members": [{"member": "SiS", "note": "In r²SCAN+rVV10, r²SCAN, PBEsol and LDA another form lies lower. Its own record lists a doubt.", "r²SCAN+rVV10": 0.844, "r²SCAN": 0.881, "PBEsol": 0.716, "LDA": 0.678}, {"member": "Si₂SSe (Si and S above, Si and Se below)", "note": "In r²SCAN+rVV10, r²SCAN, PBEsol and LDA another form lies lower. In PBEsol and LDA its energies are single points with 20×20 k-points, which is finer than in most cases. Its own record lists a doubt.", "r²SCAN+rVV10": 0.799, "r²SCAN": 0.841, "PBEsol": 0.522, "LDA": 0.393}, {"member": "Si₂STe (Si and S above, Si and Te below)", "note": "In r²SCAN+rVV10, r²SCAN, PBEsol and LDA another form lies lower. In PBEsol and LDA its energies are single points with 20×20 k-points, which is finer than in most cases. Its own record lists a doubt.", "r²SCAN+rVV10": 0.627, "r²SCAN": 0.728, "PBEsol": 0.39, "LDA": 0.378}], "agreement": {"margin": 0.01, "all methods": {"on_each_member's_sign": {"agree": 3, "disagree": 0}, "on_each_pair's_order": {"agree": 3, "disagree": 0}}, "r²SCAN against r²SCAN+rVV10": {"on_each_member's_sign": {"agree": 3, "disagree": 0}, "on_each_pair's_order": {"agree": 3, "disagree": 0}, "mean_difference": 0.06, "mean_absolute_difference_as_percent_of_the_mean_size": 7.9, "mean_absolute_difference_in_changes_between_members_as_percent_of_their_mean_size": 29.5}, "PBEsol against r²SCAN+rVV10": {"on_each_member's_sign": {"agree": 3, "disagree": 0}, "on_each_pair's_order": {"agree": 3, "disagree": 0}, "mean_difference": -0.214, "mean_absolute_difference_as_percent_of_the_mean_size": 28.3, "mean_absolute_difference_in_changes_between_members_as_percent_of_their_mean_size": 68.7}, "LDA against r²SCAN+rVV10": {"on_each_member's_sign": {"agree": 3, "disagree": 0}, "on_each_pair's_order": {"agree": 3, "disagree": 0}, "mean_difference": -0.274, "mean_absolute_difference_as_percent_of_the_mean_size": 36.2, "mean_absolute_difference_in_changes_between_members_as_percent_of_their_mean_size": 110.6}}}, {"quantity": "the gap, in eV", "methods_and_checks": ["Plane-wave PAW DFT in VASP, for free-standing layers with static nuclei, each in its method's own structure. Any values in HSE06 or the RPA are instead single points on the r²SCAN+rVV10 structures. Each layer's type of structure is assumed, and it may never have been made in that form. The layer has two puckered planes, in a rectangular cell of 4 atoms. Its polar shift is the metals' along x (armchair), against the chalcogens that they face across the layer. The barrier is the top of the path over the polar form, with that form's lattice held. A free lattice could instead turn its polar axis by way of the form with the shift along the diagonal, which lies far lower. Polarisations, energies and gaps weren't checked against measurements. r²SCAN+rVV10's polar displacements are 21% off those measured in bulk crystals."], "members": [{"member": "SiS", "note": "In r²SCAN+rVV10, r²SCAN, PBEsol and LDA another form lies lower. Its own record lists a doubt.", "r²SCAN+rVV10": 1.598, "r²SCAN": 1.639, "PBEsol": 1.172, "PBEsol with spin–orbit coupling": 1.166, "LDA": 1.083, "HSE06": 2.093}, {"member": "Si₂SSe (Si and S above, Si and Se below)", "note": "In r²SCAN+rVV10, r²SCAN, PBEsol and LDA another form lies lower. In PBEsol and LDA its energies are single points with 20×20 k-points, which is finer than in most cases. Its own record lists a doubt.", "r²SCAN+rVV10": 1.523, "r²SCAN": 1.534, "PBEsol": 0.519, "PBEsol with spin–orbit coupling": 0.499, "LDA": 0.362, "HSE06": 1.976}, {"member": "Si₂STe (Si and S above, Si and Te below)", "note": "In r²SCAN+rVV10, r²SCAN, PBEsol and LDA another form lies lower. In PBEsol and LDA its energies are single points with 20×20 k-points, which is finer than in most cases. Its own record lists a doubt.", "r²SCAN+rVV10": 0.986, "r²SCAN": 1.299, "PBEsol": 0.43, "PBEsol with spin–orbit coupling": 0.396, "LDA": 0.375, "HSE06": 1.268}], "agreement": {"margin": 0.02, "all methods": {"on_each_member's_sign": {"agree": 3, "disagree": 0}, "on_each_pair's_order": {"agree": 2, "disagree": 0, "too_close_to_tell": 1}}, "r²SCAN against r²SCAN+rVV10": {"on_each_member's_sign": {"agree": 3, "disagree": 0}, "on_each_pair's_order": {"agree": 3, "disagree": 0}, "mean_difference": 0.122, "mean_absolute_difference_as_percent_of_the_mean_size": 8.9, "mean_absolute_difference_in_changes_between_members_as_percent_of_their_mean_size": 49.3}, "PBEsol against r²SCAN+rVV10": {"on_each_member's_sign": {"agree": 3, "disagree": 0}, "on_each_pair's_order": {"agree": 3, "disagree": 0}, "mean_difference": -0.662, "mean_absolute_difference_as_percent_of_the_mean_size": 48.4, "mean_absolute_difference_in_changes_between_members_as_percent_of_their_mean_size": 94.4}, "PBEsol with spin–orbit coupling against r²SCAN+rVV10": {"on_each_member's_sign": {"agree": 3, "disagree": 0}, "on_each_pair's_order": {"agree": 3, "disagree": 0}, "mean_difference": -0.682, "mean_absolute_difference_as_percent_of_the_mean_size": 49.8, "mean_absolute_difference_in_changes_between_members_as_percent_of_their_mean_size": 96.7}, "LDA against r²SCAN+rVV10": {"on_each_member's_sign": {"agree": 3, "disagree": 0}, "on_each_pair's_order": {"agree": 2, "disagree": 0, "too_close_to_tell": 1}, "mean_difference": -0.762, "mean_absolute_difference_as_percent_of_the_mean_size": 55.7, "mean_absolute_difference_in_changes_between_members_as_percent_of_their_mean_size": 105.6}, "HSE06 against r²SCAN+rVV10": {"on_each_member's_sign": {"agree": 3, "disagree": 0}, "on_each_pair's_order": {"agree": 3, "disagree": 0}, "mean_difference": 0.41, "mean_absolute_difference_as_percent_of_the_mean_size": 29.9, "mean_absolute_difference_in_changes_between_members_as_percent_of_their_mean_size": 34.8}}}]}